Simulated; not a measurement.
{"formula": "CaTiN2", "space_group": "Pmmn", "property": "spin–orbit splittings at the band edges", "method": {"name": "r²SCAN with spin–orbit coupling", "program": "dft", "known_error": "In our tests on 11 semiconductors with no atom heavier than tellurium, r²SCAN's split-off energies were typically 5% under the measured ones (in Carrier and Wei, arXiv:cond-mat/0403409), while its gaps are usually too narrow, and its spin splittings have had only one test against measurement (Sakano et al., arXiv:1205.3005)."}, "notes": ["The bands, and so the gap, were made self-consistent with spin–orbit coupling, with no atom moved.", "The crystal has an inversion, which with time reversal keeps every level twofold, so no band's spins are split."], "structure": {"origin_choice": 2, "cell": {"a": 3.633, "b": 3.905, "c": 7.531}, "sites": [["Ca", "2a", 0.25, 0.25, 0.1503], ["Ti", "2a", 0.25, 0.25, 0.5926], ["N", "2a", 0.25, 0.25, 0.8361], ["N", "2b", 0.25, 0.75, 0.5249]], "relaxed_in": "r²SCAN", "starting_structure": "a measured one from the Crystallography Open Database"}, "values": {"r²SCAN_gap_without_the_coupling_eV": 1.09, "r²SCAN_gap_with_the_coupling_eV": 1.09, "valence_top_at": "Γ", "conduction_bottom_at": "Γ", "valence_spin_splitting_meV": 0, "valence_spin_splitting_coefficient_α_eV_Å": 0, "conduction_spin_splitting_meV": 0, "conduction_spin_splitting_coefficient_α_eV_Å": 0}, "ground_state": {"method": "r²SCAN", "program": "dft", "energy_above_hull_meV_per_atom": 0, "magnetic_order": "none"}, "notes_on_the_results": {"notes": ["Without the coupling, neither edge is a threefold level that lies clear of the other bands, so no split-off energy is given.", "The remaining notes are on the crystal's structure and ground state.", "At its size, the gap in r²SCAN is typically 20 to 40% too narrow, by our tests, and can be under half the real one."]}, "run_times": {"this_property": ["r²SCAN+SOC single point with band energies (8 atoms, 100 k-points, with a search for the band edges): 23 s on 16 vCPUs (AMD EPYC)."]}}